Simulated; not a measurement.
{"formula": "Cr7(PO4)6", "space_group": "P-1", "property": "surface energy and band edges", "of": {"face": "(0 0 1)", "termination": "O, with Cr at 0.14 Å and O at 0.24 Å beneath it as cut"}, "method": {"name": "r²SCAN+U (U = 1 eV on Cr) on a slab", "program": "dft"}, "notes": ["The cut parts a slightly buckled plane of atoms, and a face that ends in the whole plane can have very different values.", "The cut breaks 12.2 Cr–O (2.01 to 2.09 Å) bonds per nm², for the two new faces together.", "In the slab, the orbitals that have a U started from the crystal's own filling. The free atoms were slightly shaken. The outer ions' other fillings weren't searched, and one may lie lower.", "The slab is bare and stoichiometric. A learned potential (PET-OMat) chose its cut and starting positions, from which r²SCAN+U relaxed it.", "The remaining notes are on the crystal's structure and ground state.", "In our tests on oxides, the gap in r²SCAN with a U missed measured ones by 0.5 eV on average, and was about as often too wide as too narrow.", "r²SCAN+U can choose the wrong magnetic order, or give one to a crystal that really has none."], "caution": "Some of these results are doubtful; see the notes after them.", "values": {"surface_energy_J_per_m2": null, "ionisation_energy_eV": null, "electron_affinity_eV": null}, "structure": {"cell": {"a": 6.26, "b": 8.012, "c": 9.352, "alpha": 107.48, "beta": 107.96, "gamma": 100.75}, "sites": [["Cr", "1a", 0, 0, 0], ["Cr", "2i", 0.0472, 0.7094, 0.5259], ["Cr", "2i", 0.3024, 0.8322, 0.3209], ["Cr", "2i", 0.3781, 0.462, 0.1071], ["P", "2i", 0.0985, 0.5995, 0.8355], ["P", "2i", 0.2214, 0.1467, 0.7585], ["P", "2i", 0.3947, 0.243, 0.3627], ["O", "2i", 0.0052, 0.1788, 0.6427], ["O", "2i", 0.0785, 0.5487, 0.6561], ["O", "2i", 0.1151, 0.5275, 0.1596], ["O", "2i", 0.1272, 0.7975, 0.9168], ["O", "2i", 0.2039, 0.9466, 0.7014], ["O", "2i", 0.2198, 0.2126, 0.9312], ["O", "2i", 0.2515, 0.3008, 0.462], ["O", "2i", 0.2752, 0.0399, 0.241], ["O", "2i", 0.3193, 0.5474, 0.9215], ["O", "2i", 0.3609, 0.7341, 0.5084], ["O", "2i", 0.4371, 0.3613, 0.2692], ["O", "2i", 0.451, 0.2596, 0.7563]], "relaxed_in": "r²SCAN+U (U = 1 eV on Cr)", "starting_structure": "a calculated one from the Materials Project", "slab": {"atoms": 148, "thickness_A": 16.4, "surface_cell": {"a": 6.26, "b": 16.02, "gamma": 100.8}}}, "ground_state": {"method": "r²SCAN+U", "program": "dft", "energy_above_hull_meV_per_atom": 9, "magnetic_order": "antiferromagnetic"}, "notes_on_the_results": {"notes": ["The slab, or the cell that it's set against, may not have kept the crystal's state of spins and orbitals, since the slab has under a quarter of that cell's gap. So its figures are unreliable, and none is given as a value."], "on_the_method": {"known_error": "None applies, since it gives no value."}}, "run_times": {"this_property": ["The learned potential PET-OMat, first guess at the structure, which DFT may not use (74 atoms): 15 s on 4 vCPUs (Intel Xeon).", "The learned potential PET-OMat, screening and relaxations of candidate slabs, 5 runs: from 12 s (at most 96 atoms) to 18 min (at most 200 atoms, 7 faces) on 16 vCPUs (AMD EPYC), summing to 31 min.", "r²SCAN+U relaxation in a fixed cell, 6 runs (spin-polarised): from 5.1 min (74 atoms, 45 k-points, 6 steps) to 15 min (148 atoms, 8 k-points, cell with vacuum, 7 steps) on 16 vCPUs (AMD EPYC), summing to 52 min.", "r²SCAN+U relaxation in a fixed cell (222 atoms, 8 k-points, spin-polarised, cell with vacuum, 7 steps): 17 min on 32 vCPUs (AMD EPYC).", "r²SCAN+U single point, 8 runs (spin-polarised): from 86 s (74 atoms, 45 k-points) to 12 min (222 atoms, 10 k-points, cell with vacuum) on 16 vCPUs, summing to 34 min.", "r²SCAN+U single point with band energies, 3 runs (spin-polarised): from 37 s (74 atoms, 12 k-points, bands at 1 k-point) to 25 min (222 atoms, 10 k-points, bands at 17 k-points, cell with vacuum) on 16 vCPUs (AMD EPYC), summing to 27 min.", "HSE06 single point with band energies (74 atoms, 6 k-points, bands at 2 k-points, spin-polarised): 1.7 min on 32 vCPUs (AMD EPYC).", "HSE06 single point (148 atoms, 3 k-points, spin-polarised, cell with vacuum): 5.8 h on 32 vCPUs (Intel Xeon).", "Together these used 234 vCPU-hours.", "These runs were for 3 cuts of its faces together."]}}